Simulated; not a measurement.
{"formula": "NaBr·2H2O", "space_group": "P2_1/c", "property": "doping limits", "method": {"name": "r²SCAN+rVV10 supercells of the charged native defects, at one k-point, corrected for their size, and set against HSE06's band edges", "program": "VASP 6.6.1, with our DFT code for the band edges and the permittivity, and pydefect 0.10.1 for the correction", "known_error": "Where two crystals' limits differed by 0.75 eV or more, the one with the lower value had reached the higher measured carrier density in 26 of 26 p-type pairs, mostly against three oxides, and 36 of 47 n-type ones, and in wide gaps the limits can be too hopeful by 0.7 eV or more."}, "notes": ["A limit is the Fermi level at which the first of these native defects costs nothing, and says nothing of whether a dopant dissolves or is shallow. The growth may be as rich in Br as the element is at 0 K, and isn't limited by the hot gas.", "The remaining notes are on the crystal's structure and ground state.", "The gap in r²SCAN+rVV10 is typically 20 to 30% too narrow, by our tests."], "caution": "Some of these results are doubtful; see the notes after them.", "structure": {"cell": {"a": 6.553, "b": 10.271, "c": 6.637, "beta": 115.31}, "sites": [["Na", "4e", 0.0099, 0.1674, 0.4533], ["O", "4e", 0.2073, 0.6851, 0.8303], ["O", "4e", 0.2211, 0.0115, 0.7234], ["H", "4e", 0.2183, 0.5969, 0.7807], ["H", "4e", 0.2434, 0.0405, 0.8714], ["H", "4e", 0.3609, 0.7036, 0.9373], ["H", "4e", 0.3707, 0.5135, 0.2392], ["Br", "4e", 0.2948, 0.1195, 0.2182]], "relaxed_in": "r²SCAN+rVV10", "starting_structure": "a calculated one from the Materials Project"}, "values": {"host_band_gap_eV": 5.74, "p_type_limit_above_valence_band_eV": 0.84, "n_type_limit_below_conduction_band_eV": null, "growth_for_these_limits": "the best for each doping", "are_only_lower_bounds": true}, "ground_state": {"method": "r²SCAN+rVV10", "program": "our DFT code", "energy_above_hull_meV_per_atom": 0, "magnetic_order": "none"}, "notes_on_the_results": {"notes": ["The limits are from vacancies of Na, O, H and Br; interstitial Na, O, H and Br; the antisites O on Na, O on H, Br on O, Br on Na, Br on H, Na on O, Na on Br, H on O and O on Br. Of the sites of H, only three were calculated. Net charges are in brackets, with any spin. With its electrons paired, each is taken at its usual charges, or, if it has none, at growing charges of both signs, up to one that is too great for it, and beyond 4 only as far as its ions' full charges lead. Unpaired electrons are tried where one of those states has a level for them. A listed state needn't be the defect's stable one anywhere in the gap, and at a high charge may include carriers that the host traps beside it. The supercell has 96 atoms, and its images lie 10.3 Å apart. There, at one mean-value k-point, away from Γ, VASP relaxed 107 defect structures with PBEsol, and then, with r²SCAN+rVV10, each defect's best at each charge that it held. A relaxation stops, often at its first step in the second functional, once it is predicted to gain under 4 meV more in the first or 8 meV in the second, and that gain is counted. One that runs out of steps may have up to 50 meV left. The size correction (after Kumagai and Oba) uses a static permittivity of 4.0 to 5.4 by axis.", "Aligned by the mean electrostatic potential, HSE06's valence-band top lies 0.46 eV below r²SCAN+rVV10's, and its conduction-band bottom 0.32 eV above r²SCAN+rVV10's, whose gap is 4.96 eV with the supercell's settings. The chemical potentials are bounded by the crystal's competing phases, calculated in our DFT code with r²SCAN+rVV10 at 0 K, and by H₂ and O₂ at 1000 K and 1 bar, with free energies from CODATA and the NIST-JANAF tables. Any lower form of its own formula is ignored.", "p-type limit: 0.84 eV, counted from the valence-band top into the gap. With the Fermi level there, interstitial Na (+) costs nothing. This is in the growth that favours p-type doping most, with chemical potentials, counted from the elements at 0 K, of −3.47 eV for Na, −1.10 eV for O, −1.05 eV for H and −0.13 eV for Br, in equilibrium with O₂ gas at 1000 K and 1 bar, solid NaBr from the Materials Project, solid H₂O from the Materials Project and solid (H₃O)Br·3H₂O from the Materials Project.", "In that growth, with the Fermi level at the valence-band top, the formation energies, in the order in which the donors would pin it, are −0.84 eV for interstitial Na (+), −0.59 eV for interstitial H (+), −0.44 eV for the Br vacancy (+), −0.42 eV for interstitial Br (+), −0.74 eV for Na on Br (2+), 0.32 eV for the O vacancy (2+), 0.37 eV for Br on O (+), 1.54 eV for Na on O (2+, spin 1/2), 1.45 eV for Na on O (+), 1.82 eV for H on O (+), 2.15 eV for O on H (+) and 2.46 eV for the O vacancy (+, spin 1/2). Where a defect costs more at a greater charge, by these energies it never takes that charge with the Fermi level in the gap. For O on Na (+), O on Na (3+), O on H (3+), Br on Na (2+), Br on H (2+) and Na on O (3+) there is only a rough estimate from PBEsol, by which each would pin the Fermi level later. Interstitial Na (+) has 7 H at 2.38 to 2.78 Å and 4 O at 2.42 to 2.56 Å, and one H atom has moved 0.8 Å away from it.", "n-type limit: not settled, since the whole cell rearranged around Br on Na (2−), which might pin first. The structures that did settle put it at 1.45 eV or more, counted from the conduction-band bottom into the gap. With the Fermi level at that value, the Na vacancy (−) and the H vacancy (−) cost nothing. This is with chemical potentials, counted from the elements at 0 K, of −2.30 eV for Na, −1.78 eV for O, −0.71 eV for H and −1.30 eV for Br, in equilibrium with H₂ gas at 1000 K and 1 bar, solid NaBr from the Materials Project and solid H₂O from the Materials Project.", "In that growth, with the Fermi level at the conduction-band bottom, the formation energies, in the order in which the acceptors would pin it, are −1.45 eV for the Na vacancy (−), −1.45 eV for the H vacancy (−), −2.53 eV for Br on H (2−), −2.27 eV for interstitial O (2−), −1.06 eV for interstitial Br (−), −0.96 eV for O on Br (−), −0.47 eV for O on Na (2−, spin 1/2), 0.12 eV for interstitial O (−, spin 1/2), 0.30 eV for Br on H (−, spin 1/2), 0.33 eV for interstitial H (−), 1.19 eV for O on Na (−), 1.37 eV for O on H (−), 2.70 eV for the Br vacancy (−), 11.48 eV for Na on Br (4−), 8.93 eV for Na on Br (3−, spin 1/2), 3.35 eV for Na on O (−), 7.46 eV for Na on Br (2−) and 6.24 eV for Na on Br (−, spin 1/2). Where a defect costs more at a greater charge, by these energies it never takes that charge with the Fermi level in the gap. For O on Na (3−) there is only a rough estimate from PBEsol, by which it would pin the Fermi level later. Around the Na vacancy (−), its 4 nearest O (at first 2.35 to 2.42 Å away) move by 0.2 to 0.6 Å outwards, and its 4 nearest H (at first 2.76 to 2.85 Å away) move by up to 0.3 Å outwards and 0.1 Å inwards.", "HSE06 often falls short in a gap this wide. DD-RSH-CAM, a hybrid whose exact exchange follows the crystal's screening in r²SCAN, puts the band edges 8.2 eV apart, by our DFT code and without spin–orbit coupling. In oxides that is often 0.5 eV or more too wide. With its edges in place of HSE06's, the same defects would give a p-type limit of 2.42 eV. That can't be trusted across so large a difference, but the limits from HSE06 are probably too hopeful.", "The O vacancy (3+), Br on O (2+), Br on Na (4+), Br on H (4+), Na on Br (4+) and H on O (2+) are left out, since each doesn't hold that charge here, and takes electrons from the valence band or from distant atoms. O on H (3−), O on H (2−), Br on Na (4−), Br on H (4−), Br on H (3−), Na on O (3−) and Na on O (2−) are left out, since each doesn't hold that charge here, and gives electrons to the conduction band or to distant atoms. Whether a defect holds a charge was tested only in PBEsol or r²SCAN, so a state that is left out might be held with the Fermi level between r²SCAN's band edge and HSE06's. A hole or an electron in a wide orbital that is made of a band's own states is taken to move with that band's edge from r²SCAN to HSE06. The formation energies above include that change, which is 0.65 eV for Na on Br (2−), 0.65 eV for Na on Br (4−), 0.32 eV for Na on Br (−, spin 1/2) and 0.32 eV for Na on Br (3−, spin 1/2).", "A self-trapped hole in the perfect crystal, which isn't counted here, costs nothing with the Fermi level 1.37 eV above the valence-band top, so by this method it pins the Fermi level there first."]}, "run_times": {"this_property": ["Our DFT code, r²SCAN single point (32 atoms, 24 k-points): 12 s on 4 vCPUs (AMD EPYC).", "Our DFT code, r²SCAN single point (32 atoms, 96 k-points): 10 s on 16 vCPUs (AMD EPYC).", "Our DFT code, r²SCAN single point with band energies, 3 runs (32 atoms, 24 k-points): from 6 s (bands at 20 k-points) to 9 s (bands at 86 k-points) on 16 vCPUs (AMD EPYC), summing to 23 s.", "Our DFT code, HSE06 single point with band energies (32 atoms, 20 k-points, bands at 2 k-points): 92 s on 16 vCPUs (Intel Xeon).", "Our DFT code, r²SCAN single point with band energies (32 atoms, 48 k-points, bands at 4 k-points): 5 s on 16 vCPUs (AMD EPYC).", "Our DFT code, r²SCAN DFPT Γ-point phonons, permittivity and Born charges with their ground state (32 atoms, 24 k-points, further k-points of its own for the field's response): 45 s on 16 vCPUs (Intel Xeon).", "pydefect, finite-size charge corrections, 138 runs: 2 to 3 s each on 4 vCPUs, summing to 4.7 min.", "Our DFT code, r²SCAN DFPT permittivity and Born charges with their ground state (32 atoms, 24 k-points, further k-points of its own for the field's response): 20 s on 16 vCPUs (AMD EPYC).", "Our DFT code, RPA@r²SCAN dielectric matrix at one q-point with its ground state (32 atoms, 3 k-points, 1,685 empty bands, 150 eV screening cutoff): 87 s on 16 vCPUs (Intel Xeon).", "Our DFT code, DD-RSH-CAM single point (32 atoms, 20 k-points): 2.0 min on 16 vCPUs (Intel Xeon).", "Our DFT code, DD-RSH-CAM's screened stand-in single point with band energies (32 atoms, 20 k-points, bands at 2 k-points): 3.3 min on 16 vCPUs (Intel Xeon).", "Its runs, timed or not, include those on the perfect crystal, and any on an element, but not those behind its hull of competing phases."]}}